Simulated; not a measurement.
{"series": "Exchange of iPr-amd in M(iPr-amd)3 with H2O, in the gas", "what_changes": "the central atom, M", "about": "These values are gathered from the members' own records, and the series may have further members that aren't given here. A pair of members is compared in the methods that have both. The methods disagree on it if two put it in opposite orders, each by more than any stated margin, and it's otherwise too close to tell if one is within that margin. Signs are counted likewise. A percentage is null where the mean size is within the margin. Agreement between methods doesn't show that they're right.", "quantities": [{"quantity": "the reaction's enthalpy at 298 K, in kJ/mol", "methods_and_checks": ["Single points, in Gaussian bases, on PBE0-D3(BJ) structures, with shared vibrational and spin–orbit terms. CCSD(T) is in a triple-zeta basis, with MP2's correction to quadruple zeta. A member may never have been made. The check that follows covers only the members that are marked as within it. On 30 measured exchange enthalpies (nearly all the mean, per ligand, of replacing all of a centre's halides, methyls or hydrides with HF or water), ωB97M-V is off by a mean of 5 kJ/mol (11%), and passes the marks that were set beforehand."], "members": [{"member": "Sc(iPr-amd)3", "ωB97M-V": 35.1, "PBE0-D3(BJ)": 28.2, "r²SCAN-D4": 19.8, "ωB97M(2)": 33.7}, {"member": "Y(iPr-amd)3", "ωB97M-V": 56.7, "PBE0-D3(BJ)": 47.4, "r²SCAN-D4": 43.9, "ωB97M(2)": 55.0}, {"member": "La(iPr-amd)3", "ωB97M-V": 26.9, "PBE0-D3(BJ)": 21.7, "r²SCAN-D4": 17.2, "ωB97M(2)": 26.5}, {"member": "Cr(iPr-amd)3", "ωB97M-V": 76.5, "PBE0-D3(BJ)": 56.3, "r²SCAN-D4": 59.9, "ωB97M(2)": 73.8}, {"member": "Fe(iPr-amd)3", "note": "The methods disagree on the spin of Fe(iPr-amd)3: the doublet is lower in ωB97M(2). Every value is for the sextet.", "ωB97M-V": 22.5, "PBE0-D3(BJ)": 4.0, "r²SCAN-D4": 7.6, "ωB97M(2)": 19.3}, {"member": "Ru(iPr-amd)3", "ωB97M-V": 105.2, "PBE0-D3(BJ)": 93.0, "r²SCAN-D4": 82.8, "ωB97M(2)": 108.6}, {"member": "Co(iPr-amd)3", "note": "The methods disagree on the spin of Co(OH)(iPr-amd)2: the broken-symmetry singlet (a mixture of spins, with ⟨S²⟩ = 0.43 in ωB97M-V) is lower in ωB97M(2). Every value is for the triplet. Its own record has more doubts.", "ωB97M-V": 69.4, "PBE0-D3(BJ)": 33.6, "r²SCAN-D4": 43.1, "ωB97M(2)": 100.7}, {"member": "Ir(iPr-amd)3", "ωB97M-V": 131.1, "PBE0-D3(BJ)": 119.5, "r²SCAN-D4": 97.2, "ωB97M(2)": 129.4}, {"member": "Al(iPr-amd)3", "ωB97M-V": 4.4, "PBE0-D3(BJ)": -3.5, "r²SCAN-D4": -10.2, "ωB97M(2)": -2.3}, {"member": "Ga(iPr-amd)3", "ωB97M-V": 7.1, "PBE0-D3(BJ)": -1.4, "r²SCAN-D4": -5.2, "ωB97M(2)": 2.2}, {"member": "In(iPr-amd)3", "ωB97M-V": 52.5, "PBE0-D3(BJ)": 45.1, "r²SCAN-D4": 41.8, "ωB97M(2)": 49.1}], "agreement": {"margin": 4.0, "all methods": {"on_each_member's_sign": {"agree": 8, "disagree": 2, "too_close_to_tell": 1}, "on_each_pair's_order": {"agree": 49, "disagree": 3, "too_close_to_tell": 3}}, "PBE0-D3(BJ) against ωB97M-V": {"on_each_member's_sign": {"agree": 8, "disagree": 0, "too_close_to_tell": 3}, "on_each_pair's_order": {"agree": 51, "disagree": 2, "too_close_to_tell": 2}, "mean_difference": -13.0, "mean_absolute_difference_as_percent_of_the_mean_size": 24.4, "mean_absolute_difference_in_changes_between_members_as_percent_of_their_mean_size": 19.4}, "r²SCAN-D4 against ωB97M-V": {"on_each_member's_sign": {"agree": 9, "disagree": 2}, "on_each_pair's_order": {"agree": 50, "disagree": 0, "too_close_to_tell": 5}, "mean_difference": -17.2, "mean_absolute_difference_as_percent_of_the_mean_size": 32.3, "mean_absolute_difference_in_changes_between_members_as_percent_of_their_mean_size": 17.1}, "ωB97M(2) against ωB97M-V": {"on_each_member's_sign": {"agree": 9, "disagree": 0, "too_close_to_tell": 2}, "on_each_pair's_order": {"agree": 53, "disagree": 1, "too_close_to_tell": 1}, "mean_difference": 0.782, "mean_absolute_difference_as_percent_of_the_mean_size": 10.4, "mean_absolute_difference_in_changes_between_members_as_percent_of_their_mean_size": 18.3}}}, {"quantity": "the saddle point's enthalpy over the separate reactants at 298 K, in kJ/mol", "methods_and_checks": ["Single points, in Gaussian bases, on PBE0-D3(BJ) structures, with shared vibrational and spin–orbit terms. CCSD(T) is in a triple-zeta basis, with MP2's correction to quadruple zeta. A member may never have been made. The check that follows covers only the members that are marked as within it. A check on 9 measured activation energies (of β-hydride elimination from alkyls of B, Al and Ga, and of the decay of SiH4, Si2H6 and GeH4) missed its marks, as only 5 gave a saddle in PBE0. With ωB97M-V added for such saddles, 9 of the same cases give one, and ωB97M-V is off by a mean of 10 kJ/mol (6.3%), and most on Si2H6, whose saddle lies under its products. Its changes between like molecules are 83% off, and too few are clear for a verdict. Any complex of the two reactants isn't calculated here. Where a Lewis acid meets a base such as NH3 or H2O, the barrier from their complex can be higher by 100 kJ/mol or more."], "members": [{"member": "Sc(iPr-amd)3", "note": "PBE0-D3(BJ) gave no saddle here that could be followed down to both sides, so for this barrier the structures and vibrations of the saddle and the reactants are ωB97M-V's. The saddle lies below the separate reactants, which first bind to each other. In enthalpy the saddle lies below the separate products, so parting those takes more than this barrier.", "ωB97M-V": -15.3, "PBE0-D3(BJ)": -15.8, "r²SCAN-D4": -27.1, "ωB97M(2)": -13.0}, {"member": "Y(iPr-amd)3", "note": "The saddle lies below the separate reactants, which first bind to each other. In enthalpy the saddle lies below the separate products, so parting those takes more than this barrier.", "ωB97M-V": -48.6, "PBE0-D3(BJ)": -50.3, "r²SCAN-D4": -59.8, "ωB97M(2)": -45.6}, {"member": "La(iPr-amd)3", "note": "The saddle lies below the separate reactants, which first bind to each other. In enthalpy the saddle lies below the separate products, so parting those takes more than this barrier.", "ωB97M-V": -64.3, "PBE0-D3(BJ)": -63.8, "r²SCAN-D4": -73.9, "ωB97M(2)": -61.7}, {"member": "Cr(iPr-amd)3", "note": "In enthalpy the saddle lies below the separate products, so parting those takes more than this barrier. ", "ωB97M-V": 60.9, "PBE0-D3(BJ)": 48.8, "r²SCAN-D4": 52.6, "ωB97M(2)": 65.2}, {"member": "Fe(iPr-amd)3", "note": "The methods disagree on the spin of Fe(iPr-amd)3: the doublet is lower in ωB97M(2). Every value is for the sextet.", "ωB97M-V": 40.6, "PBE0-D3(BJ)": 14.4, "r²SCAN-D4": 8.8, "ωB97M(2)": 35.2}, {"member": "Ru(iPr-amd)3", "note": "In enthalpy the saddle lies below the separate products, so parting those takes more than this barrier.", "ωB97M-V": 58.3, "PBE0-D3(BJ)": 59.9, "r²SCAN-D4": 50.0, "ωB97M(2)": 64.4}, {"member": "Co(iPr-amd)3", "note": "The saddle is a singlet, and leads to products of that spin or to their complex. Reaching the triplet product needs a change of spin, and a saddle in that spin may lie lower. The methods disagree on the spin of Co(OH)(iPr-amd)2: the broken-symmetry singlet (a mixture of spins, with ⟨S²⟩ = 0.43 in ωB97M-V) is lower in ωB97M(2). Every value is for the triplet. In ωB97M-V, the saddle is a mixture of spins (⟨S²⟩ is 0.29, against 0.00 for a pure singlet), and its energy isn't corrected for that. The DFT code warned of the saddle in r²SCAN-D4 (changed spin), so that method's value is less sure.", "ωB97M-V": 82.7, "PBE0-D3(BJ)": 67.9, "r²SCAN-D4": 60.3, "ωB97M(2)": 93.6}, {"member": "Ir(iPr-amd)3", "note": "In enthalpy the saddle lies below the separate products, so parting those takes more than this barrier.", "ωB97M-V": 85.0, "PBE0-D3(BJ)": 86.9, "r²SCAN-D4": 74.7, "ωB97M(2)": 92.5}, {"member": "Al(iPr-amd)3", "ωB97M-V": 48.9, "PBE0-D3(BJ)": 46.2, "r²SCAN-D4": 42.5, "ωB97M(2)": 49.4}, {"member": "Ga(iPr-amd)3", "ωB97M-V": 28.0, "PBE0-D3(BJ)": 26.4, "r²SCAN-D4": 26.6, "ωB97M(2)": 31.4}, {"member": "In(iPr-amd)3", "note": "In enthalpy the saddle lies below the separate products, so parting those takes more than this barrier.", "ωB97M-V": 3.8, "PBE0-D3(BJ)": 1.4, "r²SCAN-D4": -7.7, "ωB97M(2)": 6.7}], "agreement": {"margin": 4.0, "all methods": {"on_each_member's_sign": {"agree": 10, "disagree": 1}, "on_each_pair's_order": {"agree": 51, "disagree": 1, "too_close_to_tell": 3}}, "PBE0-D3(BJ) against ωB97M-V": {"on_each_member's_sign": {"agree": 10, "disagree": 0, "too_close_to_tell": 1}, "on_each_pair's_order": {"agree": 51, "disagree": 1, "too_close_to_tell": 3}, "mean_difference": -5.27, "mean_absolute_difference_as_percent_of_the_mean_size": 12.3, "mean_absolute_difference_in_changes_between_members_as_percent_of_their_mean_size": 15.3}, "r²SCAN-D4 against ωB97M-V": {"on_each_member's_sign": {"agree": 10, "disagree": 0, "too_close_to_tell": 1}, "on_each_pair's_order": {"agree": 52, "disagree": 1, "too_close_to_tell": 2}, "mean_difference": -12.1, "mean_absolute_difference_as_percent_of_the_mean_size": 24.8, "mean_absolute_difference_in_changes_between_members_as_percent_of_their_mean_size": 14.4}, "ωB97M(2) against ωB97M-V": {"on_each_member's_sign": {"agree": 10, "disagree": 0, "too_close_to_tell": 1}, "on_each_pair's_order": {"agree": 52, "disagree": 0, "too_close_to_tell": 3}, "mean_difference": 3.46, "mean_absolute_difference_as_percent_of_the_mean_size": 9.1, "mean_absolute_difference_in_changes_between_members_as_percent_of_their_mean_size": 7.7}}}]}